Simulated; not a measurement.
{"formula": "KNa2PtO2", "space_group": "Pnnm", "property": "band gap", "method": {"name": "HSE06, without phonons or spin–orbit coupling", "program": "dft", "known_error": "In our one test on a magnet of a 4d or 5d metal HSE06's gap was about 2 eV wider than the measured one, and in 44 magnetic insulators of 3d metals it missed by 0.7 eV on average."}, "notes": ["HSE06's band edges were sought on its k-mesh, at points where the ground state's bands lie at or near their edges, and where its own levels pointed to a narrower gap. So a place that symmetry doesn't fix is usually taken from those bands, and is only rough.", "Spin–orbit coupling, which is left out, may change this gap.", "Coordinates of k are in the reciprocal axes of the conventional cell.", "The remaining notes are on the crystal's structure and ground state.", "The magnetic orders were compared without spin–orbit coupling, which is strong on Pt, and can change which is lowest.", "r²SCAN can choose the wrong magnetic order, or give one to a crystal that really has none."], "caution": "Some of these results are doubtful; see the notes after them.", "structure": {"cell": {"a": 5.411, "b": 9.774, "c": 4.057}, "sites": [["K", "2a", 0, 0, 0], ["Na", "4g", 0.4207, 0.2212, 0], ["Pt", "2c", 0, 0.5, 0], ["O", "4g", 0.2417, 0.6466, 0]], "relaxed_in": "r²SCAN", "starting_structure": "a calculated one from the Alexandria database"}, "values": {"band_gap_eV": 1.72, "gap_type": "indirect, but nearly direct", "valence_top_at": "zone-boundary point k = (0.5, 0.5, 0)", "conduction_bottom_at": "near k = (0.24, 0.2, 0)", "least_direct_gap_eV": 1.73, "least_direct_gap_at": "zone-boundary point k = (0.5, 0, 0)", "band_gap_with_spin_orbit_eV": null, "sizes_of_the_largest_moments_within_atomic_spheres_μB": {"Pt": 0.44, "O": 0.2}}, "ground_state": {"method": "r²SCAN", "program": "dft", "energy_above_hull_meV_per_atom": 49, "band_gap_eV": 0.35, "band_gap_with_spin_orbit_eV": 0.36, "magnetic_order": "antiferromagnetic", "kind_of_order_is_decided_in_this_method": false}, "notes_on_the_results": {"notes": ["HSE06 can hold up moments and open a false gap in a compound of a 4d or 5d metal that is really a metal, as many ruthenates and molybdates are.", "HSE06 with spin–orbit coupling isn't set up here for magnets. The change that the coupling makes in r²SCAN would leave a gap of 1.73 eV, but what it does to this partly filled shell there needn't hold in HSE06.", "The remaining notes are on the crystal's structure and ground state.", "The magnetic order is undecided, since the lowest states are too close to rank with confidence.", "The gap depends on the order: in r²SCAN and on the same k-points, another state, with a net moment of 1.0 μB per formula unit, has a gap that is 0.11 eV narrower."]}, "run_times": {"this_property": ["HSE06 single point with band energies (12 atoms, 40 k-points, bands at 7 k-points, spin-polarised): 41 s on 16 vCPUs (Intel Xeon)."]}}